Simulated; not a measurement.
{"step": "Ru(Me-amd)* + O* → Ru* + CH3NC(CH3)(O)NCH3*", "abbreviations": {"Me-amd": "N,N'-dimethylacetamidinate, C4H9N2"}, "face": "Ru(10-11)", "about": "Part of a network of reactions for the thermal atomic layer deposition of Ru on itself. The slab was cut from the crystal at rev-vdW-DF2's lattice (a = 2.711, c = 4.276 Å), and is 6.5 Å thick, with its lowest 50% of atoms held. In rev-vdW-DF2 its surface energy is 10% above that of the lowest face that was tried, (0001). In rev-vdW-DF2's tests of this slab with Cl, CO and an adatom, a finer k-mesh than the energies' moved an energy of adsorption by up to 0.02 eV (1.0%), a wider cell (where the site was the same) by 0.008 eV (0.4%), and more held layers by 0.09 eV (4.8%), where the percentages are of those energies' mean size.", "method": "Plane-wave PAW DFT in our DFT code. rev-vdW-DF2 made the structures and vibrations, from starts that learned potentials proposed, and r²SCAN+rVV10, optB88-vdW and RPBE are single points on those structures. optB88-vdW is close kin to rev-vdW-DF2, so their agreement shows little, and RPBE has no dispersion, so it binds large fragments too weakly. A star marks what is adsorbed. Each fragment is alone in its cell on a clean face, where a film that grows is crowded and rough. Energies are electronic, with no zero-point energy unless they say so. The slab is Ru56, with its lowest 28 atoms held, in a cell of 0.93 nm² by 25 Å, with a dipole correction. Its k-mesh is 2×2 shifted for structures and 3×3 for energies, which are extrapolated from a Gaussian smearing of 0.2 eV. Each energy had a search for lower electronic states. rev-vdW-DF2's also tested for a magnet, and the other methods have spin only where it found one. Wavenumbers are with the slab held still, so by the reduced mass the stretch of a bond to one of its atoms is too low, by up to about half where that atom is much the lighter. Reactants and products are each at their lowest found, and apart, from runs that aren't among those timed here. Atoms count as bonded within 1.22 times the sum of their covalent radii plus 0.1 Å, and hollows of different stacking aren't told apart.", "search": "The learned potential PET-MAD began 64 scans, and refined the lowest, which it also tried at 24 other places. Another learned potential climbed from 32 copies of the lowest tops. DFT tried 2 of the lowest paths, and a lower one may exist. Moves between sites and conformers are taken to be faster than the step. One calculator jumped between all these structures, which is the likely cause of any warning on its trajectory's energy.", "known_errors": ["Against 15 barriers of small molecules on Ru, Rh, Ir and NiAl, derived from measurements (three are those of functionals that match molecular beams, one of them RPBE), the mean absolute error was 0.41 eV (46% of the mean size) in rev-vdW-DF2, 0.50 (55%) in r²SCAN+rVV10, 0.35 (39%) in optB88-vdW and 0.16 (18%) in RPBE. On average rev-vdW-DF2 put the 7 from the gas 0.56 eV (77%) too low, the 5 splittings on the surface 0.29 eV (31%) too low and the 3 recombinations 0.28 eV (22%) too high. In rev-vdW-DF2, 29 differences between them of over 0.2 eV (0.87 on average) were 58% off, and 86% had the right sign. So rev-vdW-DF2 missed our pass mark (0.2 eV and 25%, with differences under 50% off and 85% right in sign). RPBE met it. Trends between faces are barely tested. No measured case had a halogen, a precursor or a large ligand, or was on Mo or a silicide.", "In all 26 whole reactions that were checked against tabulated enthalpies (of metal halides, carbonyls and RuO₄), all four methods put the way from the gaseous precursor to the film too far uphill, by a mean 1.6 to 1.9 eV a molecule (47% to 57% of the mean size). Their spread doesn't show this error, and how it's shared among the steps is unknown.", "A random 162 steps were searched again on PET-MAD alone, about three times as hard and from another seed. In rev-vdW-DF2 its top was over 0.1 eV lower (about 14% of a typical barrier) in 24, and that much higher in 11. Only 10 of the lower ones were converged saddles that lead to the products, and those were at most 0.5 eV lower.", "As a test of the program alone, VASP made r²SCAN+rVV10 single points on the same structures for 1099 steps of smaller fragments without spin. Its barriers differed from our DFT code's by a mean 0.004 eV (0.6% of their mean size), and by at most 0.03."], "outcome": "The top is a saddle that was converged on DFT's forces, with a negative curvature along its mode. DFT relaxations from its two sides gave the structures before and after it. Those could stop at 0.05 eV/Å, so either may be a shelf and no true minimum.", "top_above_the_reactants_eV": {"rev-vdW-DF2": 2.28, "r²SCAN+rVV10": 2.38, "optB88-vdW": 2.23, "RPBE": 2.3, "range": "0.15 eV, 7% of their mean size (0.15 eV without RPBE)"}, "reaction_energy_eV": {"rev-vdW-DF2": 0.88, "r²SCAN+rVV10": 0.91, "optB88-vdW": 0.83, "RPBE": 0.76, "range": "0.15 eV, 18% of their mean size (0.08 eV without RPBE)", "signs": "agree"}, "rates": {"about": "By transition-state theory, at kT/h over the highest in free energy of the top and the two sides, with no tunnelling, diffusion or count of equivalent paths. Where two fragments meet, a constant is per site, and is to be multiplied by both coverages. The adsorbate's atoms vibrate harmonically on a rigid slab, with imaginary modes and those under 50 cm⁻¹ raised to that, which understates the entropy of what is loosely bound.", "°C": [200, 300, 400], "forward": {"rev-vdW-DF2_zero_point_change_to_the_top_eV": -0.03, "rev-vdW-DF2_prefactor_over_the_top_at_300_°C_per_s": "1.1e+13", "log10_rate_constant_per_s": {"rev-vdW-DF2": [-11.0, -6.7, -3.8], "r²SCAN+rVV10": [-12.0, -7.6, -4.5], "optB88-vdW": [-10.5, -6.3, -3.4], "RPBE": [-11.2, -6.9, -3.9], "range": [1.5, 1.3, 1.1], "range_without_RPBE": [1.5, 1.3, 1.1]}}, "backward": {"rev-vdW-DF2_zero_point_change_to_the_top_eV": -0.08, "rev-vdW-DF2_prefactor_over_the_top_at_300_°C_per_s": "3.0e+13", "log10_rate_constant_per_s": {"rev-vdW-DF2": [-0.6, 1.9, 3.7], "r²SCAN+rVV10": [-1.4, 1.3, 3.2], "optB88-vdW": [-0.7, 1.8, 3.6], "RPBE": [-2.2, 0.6, 2.6], "range": [1.6, 1.3, 1.1], "range_without_RPBE": [0.8, 0.6, 0.5]}}}, "in_rev-vdW-DF2": {"apart": {"Ru(Me-amd)*": "Ru to 4 Ru; N to 1 Ru; C to 1 Ru; N to 2 Ru", "O*": "O to 3 Ru", "Ru*": "Ru to 4 Ru", "CH3NC(CH3)(O)NCH3*": "N to 2 Ru (×2); O to 2 Ru"}, "along_the_path": {"before": {"eV_against_the_top_on_the_structures_mesh": -1.67, "parting_Ru1–N6_Å": 2.24, "forming_C7–O17_Å": 3.92, "bonded": "Ru to 4 Ru; N to 1 Ru (×2); O to 3 Ru"}, "top": {"eV_against_the_top_on_the_structures_mesh": 0.0, "parting_Ru1–N6_Å": 3.44, "forming_C7–O17_Å": 1.79, "bonded": "Ru to 4 Ru; N to 2 Ru (×2); O to 3 Ru"}, "after": {"eV_against_the_top_on_the_structures_mesh": -0.39, "parting_Ru1–N6_Å": 3.37, "forming_C7–O17_Å": 1.43, "bonded": "Ru to 4 Ru; N to 2 Ru (×2); O to 2 Ru"}}, "at_the_top": {"bonds_to_the_slab_Å": {"Ru1–Ru(s)": [2.34, 2.47, 2.6, 2.61], "N6–Ru(s)": [2.09, 2.2], "N12–Ru(s)": [2.17, 2.2], "O17–Ru(s)": [2.08, 2.12, 2.14]}, "own_bonds_Å": {"C2–N6": 1.47, "N6–C7": 1.41, "C7–C8": 1.49, "C7–N12": 1.41, "N12–C13": 1.47}, "bader_charge_e": -1.24, "bader_charges_e": {"Ru1": -0.09, "C2": 0.31, "N6": -1.0, "C7": 0.87, "C8": 0.04, "N12": -1.0, "C13": 0.31, "O17": -0.87}, "work_function_eV": {"clean": 5.2, "with_it": 3.56}, "d_band_centre_of_the_bonded_atoms_when_clean_eV": -1.38, "largest_move_of_a_slab_atom_Å": 0.29, "wavenumbers_cm-1": "442i 85 108 121 122 138 156 172 205 209 228 241 263 277 296 335 339 390 422 511 549 597 754 852 993 1014 1066 1078 1097 1116 1117 1222 1280 1356 1381 1382 1389 1404 1411 1419 1427 1435 2851 2873 2917 2939 2945 2959 2968 3020 3051", "structure_Å": "Ru1 0.00 0.00 1.50; C2 -0.37 -3.34 2.69; H3 -0.45 -4.33 3.16; H4 -0.36 -2.56 3.47; H5 0.58 -3.29 2.14; N6 -1.46 -3.11 1.74; C7 -2.77 -3.03 2.28; C8 -3.08 -3.45 3.67; H9 -4.17 -3.51 3.81; H10 -2.65 -4.44 3.85; H11 -2.67 -2.74 4.41; N12 -3.41 -1.92 1.67; C13 -4.24 -1.08 2.54; H14 -5.18 -1.59 2.81; H15 -3.69 -0.78 3.45; H16 -4.51 -0.16 2.00; O17 -3.49 -4.30 1.24; Ru(s) 0.82 1.29 -0.27; Ru(s) 0.79 -1.56 -0.25; Ru(s) -1.76 -1.49 0.28; Ru(s) -1.81 1.22 0.09; Ru(s) -1.77 -4.33 0.07; Ru(s) -4.07 -2.82 -0.19; Ru(s) -4.06 -5.65 -0.29"}}, "run_times": ["a search for a fragment's poses with the learned potential PET-MAD (72 atoms): 753 s on 16 vCPUs (AMD EPYC).", "a search for a step's saddles with the learned potential PET-MAD (73 atoms): 3,435 s on 16 vCPUs (AMD EPYC).", "rev-vdW-DF2 search for a saddle and its ends in our DFT code, with the learned potential PET-MAD choosing the steps (73 atoms): 569 s on 16 vCPUs (AMD EPYC).", "rev-vdW-DF2 relaxation of a slab in our DFT code (56 atoms): 27 s on 16 vCPUs (AMD EPYC).", "rev-vdW-DF2 single point on a slab in our DFT code, with a search for lower electronic states, 3 runs (56 to 73 atoms): 19 to 661 s each on 16 vCPUs (AMD EPYC, Intel Xeon).", "r²SCAN+rVV10 single point on a slab in our DFT code, with a search for lower electronic states, 2 runs (56 to 73 atoms): 107 to 154 s each on 16 vCPUs (AMD EPYC).", "optB88-vdW single point on a slab in our DFT code, with a search for lower electronic states, 2 runs (56 to 73 atoms): 36 to 68 s each on 16 vCPUs (AMD EPYC, Intel Xeon).", "RPBE single point on a slab in our DFT code, with a search for lower electronic states, 2 runs (56 to 73 atoms): 29 to 42 s each on 16 vCPUs (AMD EPYC).", "searches for saddles and their ends with a learned potential, and not DFT (73 atoms): 33 s on one shared H100.", "rev-vdW-DF2 force constants of an adsorbate by finite differences in our DFT code, 3 runs (73 atoms): 369 to 914 s each on 16 vCPUs (AMD EPYC, Intel Xeon)."]}